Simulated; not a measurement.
{"formula": "BaSrBiInO6", "space_group": "F-43m", "property": "spin–orbit splittings at the band edges", "method": {"name": "r²SCAN with spin–orbit coupling", "program": "dft", "known_error": "In our tests on 11 semiconductors with no atom heavier than tellurium, r²SCAN's split-off energies were typically 5% under the measured ones (in Carrier and Wei, arXiv:cond-mat/0403409), while its gaps are usually too narrow, and its spin splittings have had only one test against measurement (Sakano et al., arXiv:1205.3005)."}, "notes": ["The bands, and so the gap, were made self-consistent with spin–orbit coupling, with no atom moved.", "The remaining notes are on the crystal's structure and ground state.", "The gap of an oxide of Zn, Cd, In or tetravalent Sn in r²SCAN is often half the real one."], "structure": {"cell": {"a": 8.398}, "sites": [["Ba", "4a", 0, 0, 0], ["Sr", "4b", 0.5, 0.5, 0.5], ["Bi", "4c", 0.25, 0.25, 0.25], ["In", "4d", 0.75, 0.75, 0.75], ["O", "24g", 0.0028, 0.25, 0.25]], "relaxed_in": "r²SCAN", "starting_structure": "a calculated one from the Materials Project"}, "values": {"r²SCAN_gap_without_the_coupling_eV": 0.29, "r²SCAN_gap_with_the_coupling_eV": 0.32, "valence_top_at": "Γ", "conduction_bottom_at": "Γ", "valence_spin_splitting_meV": 0, "conduction_spin_splitting_meV": 0, "conduction_spin_splitting_coefficient_α_eV_Å": "under 0.05"}, "ground_state": {"method": "r²SCAN", "program": "dft", "energy_above_hull_meV_per_atom": 46, "magnetic_order": "none"}, "notes_on_the_results": {"notes": ["Without the coupling, the valence edge at Γ is a threefold level. With it, the second pair of levels there lies under 1 meV lower than the first, and the third 19 meV lower. The closest fit to one threefold level has a split-off energy of 19 meV. That doesn't count as a value, since without the coupling another level lies only 126 meV beyond it, and may be among those pairs.", "Without the coupling, the conduction edge isn't a threefold level that lies clear of the other bands, so it gets no split-off energy.", "Spins at the valence edge: the band's two branches lie within 1 meV of each other. At Γ the level is fourfold, or nearly, so no one linear coefficient describes it.", "Spins at the conduction edge: the band's two branches lie within 1 meV of each other. Near Γ they have no splitting that is linear in k, or one with a coefficient under 0.05 eV Å.", "The remaining notes are on the crystal's structure and ground state.", "Another structure of this formula, one from the Materials Project in space group P4_2/nnm, lies 33 meV per atom below the crystal."]}, "run_times": {"this_property": ["r²SCAN+SOC single point with band energies (10 atoms, 5×5×5 k-mesh, with a search for the band edges over many further k-points): 12 s on 16 vCPUs (AMD EPYC)."]}}